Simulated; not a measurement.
{"title": "Further dissociation, on bare Cu(111): first MoCl₅ dissociates at its bond to Cl; and in this step the fragment gives Cl to the face", "sort": "further dissociation", "process": "Steps of this sort occur in chemical vapour and atomic layer deposition. These molecules and this surface are one of many combinations that were calculated for comparison, and need not be a working process.", "equation": "MoCl₄* → MoCl₃* + Cl*", "notation": "A star marks what is bound to the surface.", "surface": "bare Cu(111), carrying the product of MoCl₅ → MoCl₄* + Cl*. Its Mo atom is bonded to three Cu of the face's own", "molecules": ["MoCl₅, molybdenum pentachloride"], "series": [{"series": "on several surfaces: first MoCl₅ dissociates at its bond to Cl; and in this step the fragment gives Cl to the face", "what_changes": "the surface", "here": "bare Cu(111)"}, {"series": "on bare Cu(111): first MCl₅ dissociates at its bond to Cl; and in this step the fragment gives Cl to the face", "what_changes": "the central atom M", "here": "Mo"}, {"series": "on bare Cu(111): first a precursor of Mo dissociates at its bond to Cl; and in this step the fragment gives Cl to the face", "what_changes": "the rest of the precursor", "here": "MoCl₅"}, {"series": "on bare Cu(111): MoCl₅ loses one Cl after another, the first as it arrives from the gas", "what_changes": "the number of ligands already lost", "here": 1}], "method": {"slab": "The slab was cut from the bulk crystal, with 4 atomic layers. The lowest 2 are held at the bulk's places. The cell has r²SCAN+rVV10's own lattice constants. For this record DFT relaxed all but the 32 held atoms of the slab's 70 (Cu₆₄MoCl₅), in a periodic cell of 10.07 by 10.07 Å at 120° (0.88 nm²) that is 22.5 Å high.", "dft": "Plane-wave PAW DFT in our DFT code, with a cutoff of 510 eV (around which the plane waves fade out), a 4×4 mesh of k-points shifted from Γ by 0.5 and 0.5 of a step, Gaussian smearing of 0.2 eV and a dipole correction. Structures were converged on r²SCAN+rVV10's own forces, to 0.03 eV/Å unless a doubt says otherwise, by our optimiser, in which a learned potential only chooses the next point. Each energy is then a single point with a search for lower electronic states, magnetic ones included. The values in rev-vdW-DF2 and RPBE are such single points on r²SCAN+rVV10's structures, and not those methods' own minima or saddles. RPBE has no dispersion term, so can put a state that dispersion binds, as it does a large adsorbed molecule, far too high.", "search": "Paths were searched with the potential PET-MAD (PET-MAD-S 1.6, learned from r²SCAN without spin), with D3(BJ) added. From 12 choices of reacting atoms it relaxed 204 poses with the bonds half made, tried to climb from 33 of them to saddles, and drove the bonds from 20 other starts, and found 22 paths, repeats included. The choices were of these sorts: towards a Cu atom bonded to one Cl, nine Cu and one Mo; towards a Cu atom bonded to nine Cu; towards a Cu atom bonded to one Cl and nine Cu. A second learned potential made 144 further searches for saddles. The path that is given began as the second potential's proposal. 6 of the lowest paths were then tried in DFT. The record gives one that runs downhill from the gas if there is one, and otherwise the lowest, preferring those without side reactions. Each saddle has a negative curvature in DFT, and was followed down on both sides. A lower path, or another reaction altogether, may exist.", "zero_point_terms": "They are harmonic, from the vibrations of 8 atoms at and around the reacting bonds, with all the others held. Each is for r²SCAN+rVV10's own states, and needn't suit a method whose value is between others.", "warnings": "The optimiser's points go through the program's interface for dynamics, which can warn of a trajectory's energy whenever the search jumps to an unrelated structure. A real change of electronic state at a given structure shows against its single point, and is then listed as a doubt."}, "known_errors": ["This sort of step hasn't been checked against measurements. Where 17 of our saddles' energies from the gas were set against experiments, mostly for small molecules on silicon and metals, r²SCAN+rVV10 was off by 0.38 eV on average (70% of their mean size), and too low in 16. On the same structures the error was 0.30 eV (55%) in rev-vdW-DF2, 0.28 eV (51%) in RPBE.", "In 97 random steps of this kind, searched with one potential, a second search with twice the tries found a path more than 0.1 eV lower, or one with no barrier, in 16, where barriers averaged 0.9 eV. Three slower ones hadn't ended, and neither search can find a mechanism that wasn't among its routes.", "On our structures, mostly of non-metals, VASP's single points repeated 133 of r²SCAN+rVV10's barriers to 0.008 eV on average (1% of their mean size), and 159 reaction energies to 0.012 eV (1%). A finer k-mesh moved such values by under 0.01 eV on average (under 1%), and by 0.17 eV at most.", "Energies are electronic ones, extrapolated to no smearing, with no zero-point, thermal or entropy terms and no spin–orbit coupling. They hold for this slab and coverage, and the slab's size wasn't varied for this case."], "doubts": ["Some of these results are doubtful; see the notes after them."], "reacting_bonds": {"site_and_mechanism": "towards a Cu atom bonded to nine Cu", "bonds_to_break": ["Mo65–Cl69"], "pairs_that_the_search_drew_together": ["Cl69–Cu54"]}, "outcome": "One saddle was found on the path.", "values": [{"quantity": "barrier", "definition": "The energy of the saddle less that of the surface before the step.", "eV": {"r²SCAN+rVV10": 0.54, "rev-vdW-DF2": 0.47, "RPBE": 0.39}, "agreement": "The slab's 2 methods with dispersion span 0.07 eV, or 13% of r²SCAN+rVV10's value.", "zero_point_term_to_add_eV": {"r²SCAN+rVV10": -0.01}}, {"quantity": "reverse barrier", "definition": "The energy of the saddle less that of the path's end.", "eV": {"r²SCAN+rVV10": 0.0, "rev-vdW-DF2": 0.04, "RPBE": 0.03}, "agreement": "The slab's 2 methods with dispersion span 0.04 eV.", "zero_point_term_to_add_eV": {"r²SCAN+rVV10": 0.0}}, {"quantity": "reaction energy", "definition": "The energy of the path's end less that of the surface before the step. It's negative where the step releases energy. The product is the minimum in which this path ends, and may not be the lowest.", "eV": {"r²SCAN+rVV10": 0.54, "rev-vdW-DF2": 0.43, "RPBE": 0.36}, "agreement": "The slab's 2 methods with dispersion agree on the sign, and span 0.11 eV, or 20% of r²SCAN+rVV10's value. RPBE, without dispersion, has the same sign as r²SCAN+rVV10.", "zero_point_term_to_add_eV": {"r²SCAN+rVV10": -0.01}}], "rate_constants": {"about": "log₁₀ of rates in s⁻¹ over one saddle at one site, by harmonic transition-state theory. Each takes its method's energies, and r²SCAN+rVV10's quantum vibrations of the atoms that the zero-point terms cover, with those under 50 cm⁻¹ raised to that. The spread is that of the methods with dispersion. It isn't the whole error, since tunnelling, other paths, anharmonic motion and the other atoms' entropy are left out. None is given where a barrier is too low for the theory, or from a molecule that the method binds by under 3kT. They haven't been checked against measurements, and aren't rates of growth or etching.", "tables": [{"of": "From the surface before the step over the saddle.", "rates": [{"celsius": 100, "log10_per_second": {"r²SCAN+rVV10": 5.8, "rev-vdW-DF2": 6.7, "RPBE": 7.8}, "spread_in_decades": 0.9}, {"celsius": 200, "log10_per_second": {"r²SCAN+rVV10": 7.3, "rev-vdW-DF2": 8.1, "RPBE": 8.9}, "spread_in_decades": 0.8}, {"celsius": 300, "log10_per_second": {"r²SCAN+rVV10": 8.3, "rev-vdW-DF2": 8.9, "RPBE": 9.6}, "spread_in_decades": 0.6}, {"celsius": 400, "log10_per_second": {"r²SCAN+rVV10": 9.0, "rev-vdW-DF2": 9.5, "RPBE": 10.1}, "spread_in_decades": 0.5}]}, {"of": "Backwards from the path's end over the saddle.", "rates": [{"celsius": 100, "log10_per_second": {"r²SCAN+rVV10": null, "rev-vdW-DF2": 11.6, "RPBE": null}}, {"celsius": 200, "log10_per_second": {"r²SCAN+rVV10": null, "rev-vdW-DF2": 11.7, "RPBE": null}}, {"celsius": 300, "log10_per_second": {"r²SCAN+rVV10": null, "rev-vdW-DF2": 11.8, "RPBE": null}}, {"celsius": 400, "log10_per_second": {"r²SCAN+rVV10": null, "rev-vdW-DF2": 11.9, "RPBE": null}}]}]}, "notes": ["A separate search over sites and conformers found no product of this equation alone that lies more than 0.05 eV below this path's."], "states": {"about": "All of these are r²SCAN+rVV10's, unless a key names another method. An atom's number is its place in the cell, and a bonded neighbour is any atom within about 1.3 times the sum of the covalent radii, which at a saddle can be a mere contact. Energies count from the surface before the step, with any arriving gas far away. An imaginary wavenumber is from DFT's curvature along a direction that the optimiser's model gave, so its size is a lower limit. Atoms' moments are Hirshfeld's. A d band's centre is taken from 10 eV below the Fermi level to 5 eV above. The dipole is the whole cell's, and is positive where its positive end is on top.", "in_order": [{"state": "the surface before the step", "is": "a minimum", "energy_eV": 0.0, "lengths_Å": {"Mo65–Cl69": 2.43, "Cl69–Cu54": 3.32}, "bonded_neighbours_Å": {"Cu54": "9 Cu at 2.45 to 2.55", "Mo65": "Cl69 2.43, Cl67 2.43, Cl68 2.47, Cl70 2.47, Cu56 2.45, Cu60 2.94, Cu55 2.94", "Cl69": "Cu55 2.36, Mo65 2.43"}, "bader_charges_e": {"Cu54": 0.03, "Mo65": 1.29, "Cl69": -0.57}, "moments_muB": {"cell": 3.0, "Cu54": 0.0, "Mo65": 2.52, "Cl69": 0.08}, "work_function_eV": 5.1, "d_band_centres_from_the_fermi_level_eV": {"Cu54": -2.7, "Mo65": -0.22}, "cell's_moment_by_method_muB": {"r²SCAN+rVV10": 3.0, "rev-vdW-DF2": 2.7, "RPBE": 2.8}, "dipole_e_Å": -0.06}, {"state": "the path's start", "is": "a minimum", "energy_eV": 0.0, "lengths_Å": {"Mo65–Cl69": 2.43, "Cl69–Cu54": 3.33}}, {"state": "the saddle", "is": "a saddle", "energy_eV": 0.54, "lengths_Å": {"Mo65–Cl69": 4.01, "Cl69–Cu54": 2.38}, "imaginary_wavenumber_per_cm": 22, "bonded_neighbours_Å": {"Cu54": "Cl69 2.38, 9 Cu at 2.46 to 2.58", "Mo65": "Cl67 2.35, Cl70 2.35, Cl68 2.43, Cu56 2.39, Cu60 3.08, Cu57 3.09, Cu53 3.12", "Cl69": "Cu55 2.36, Cu50 2.37, Cu54 2.38"}, "bader_charges_e": {"Cu54": 0.15, "Mo65": 1.24, "Cl69": -0.55}, "moments_muB": {"cell": 2.86, "Cu54": 0.0, "Mo65": 2.38, "Cl69": 0.0}, "work_function_eV": 5.05, "dipole_e_Å": -0.04, "other_bonds_since_the_reactants": "Cu50–Cl69 formed, and Cu57–Cl70 parted"}, {"state": "the path's end", "is": "a minimum", "energy_eV": 0.54, "lengths_Å": {"Mo65–Cl69": 4.18, "Cl69–Cu54": 2.37}, "bonded_neighbours_Å": {"Cu54": "Cl69 2.37, 9 Cu at 2.46 to 2.58", "Mo65": "Cl67 2.33, Cl70 2.36, Cl68 2.42, Cu56 2.39, Cu57 2.97, Cu53 3.03, Cu60 3.08", "Cl69": "Cu50 2.36, Cu55 2.37, Cu54 2.37"}, "bader_charges_e": {"Cu54": 0.15, "Mo65": 1.24, "Cl69": -0.54}, "moments_muB": {"cell": 2.78, "Cu54": 0.0, "Mo65": 2.29, "Cl69": 0.0}, "work_function_eV": 5.05, "dipole_e_Å": -0.04, "other_bonds_since_the_reactants": "Cu50–Cl69 and Cu53–Mo65 formed, and Cu57–Cl70 parted"}]}, "structures": {"about": "Positions in Å of the reacting groups and the atoms that hold them, with the vacuum along +z. The slab is periodic in its plane, so two bonded atoms may be printed a cell apart. The minima and saddles are r²SCAN+rVV10's.", "the path's start": "Cu50 3.76 -0.75 12.13; Cu53 2.50 5.81 12.20; Cu54 6.27 -0.75 12.09; Cu55 5.01 1.43 12.22; Cu56 3.81 3.62 11.92; Cu57 5.03 5.83 12.18; Cu60 6.30 3.67 12.22; Mo65 4.26 3.36 14.32; Cl67 6.59 3.99 14.54; Cl68 1.88 2.70 14.37; Cl69 4.88 1.03 14.54; Cl70 3.63 5.75 14.38", "the saddle": "Cu50 3.74 -0.75 12.19; Cu53 2.52 5.78 12.26; Cu54 6.28 -0.75 12.15; Cu55 5.00 1.49 12.18; Cu56 3.81 3.64 11.89; Cu57 5.05 5.80 12.13; Cu60 6.29 3.67 12.28; Mo65 3.94 3.86 14.27; Cl67 6.24 3.82 14.75; Cl68 1.94 2.50 14.41; Cl69 5.03 0.01 14.03; Cl70 2.66 5.79 14.67", "the path's end": "Cu50 3.74 -0.75 12.19; Cu53 2.52 5.79 12.25; Cu54 6.28 -0.75 12.15; Cu55 5.01 1.49 12.18; Cu56 3.81 3.63 11.90; Cu57 5.05 5.80 12.13; Cu60 6.29 3.67 12.28; Mo65 3.96 4.03 14.26; Cl67 6.21 3.77 14.79; Cl68 2.03 2.58 14.43; Cl69 5.03 0.00 14.02; Cl70 2.56 5.89 14.66"}, "notes_on_the_results": {"doubts": ["At the saddle none of the step's own bonds is clearly forming or breaking: each is either well beyond a bond's length or little changed by the unstable mode, in which Mo65 moves most. So it's either a very loose saddle or that of another motion on the way, such as a group's turning. Values that rest on it are this path's, and a better path may lie lower."]}, "run_times": ["search for the lowest product with the learned potential PET-MAD and D3(BJ), 2 runs (70 atoms): 174 to 343 s each on 16 vCPUs (AMD EPYC, Intel Xeon).", "first guesses at the step's saddles with the learned potential PET-MAD and D3(BJ), 2 runs (70 atoms): 155 to 264 s each on 16 vCPUs (AMD EPYC, Intel Xeon).", "relaxations with a learned potential, and not DFT, 2 runs (70 atoms): 21 to 55 s each on one shared H100.", "checks of the proposed structures with the learned potential PET-MAD and D3(BJ), 3 runs (70 atoms): 18 to 77 s each on 8 vCPUs (AMD EPYC, Intel Xeon).", "r²SCAN+rVV10 relaxation in our DFT code, with the learned potential PET-MAD choosing the steps (64 atoms): 60 s on 16 vCPUs (AMD EPYC).", "r²SCAN+rVV10 single point in our DFT code, with a search for lower electronic states (64 atoms): 388 s on 16 vCPUs (AMD EPYC).", "r²SCAN+rVV10 relaxation of a molecule in our DFT code, with the learned potential PET-MAD choosing the steps (6 atoms): 71 s on 8 vCPUs (AMD EPYC).", "r²SCAN+rVV10 single point of a molecule in our DFT code, with a search for lower electronic states (6 atoms): 48 s on 8 vCPUs (AMD EPYC).", "r²SCAN+rVV10 relaxation in our DFT code, with the learned potential PET-MAD choosing the steps, 10 runs (70 atoms): 390 to 3,167 s each on 32 vCPUs (AMD EPYC, Intel Xeon).", "r²SCAN+rVV10 single point in our DFT code, with a search for lower electronic states, 12 runs (70 atoms): 231 to 1,097 s each on 32 vCPUs (AMD EPYC, Intel Xeon).", "search for the step's paths with the learned potential PET-MAD and D3(BJ) (70 atoms): 1,672 s on 16 vCPUs (AMD EPYC).", "searches for saddles and their ends with a learned potential, and not DFT, 3 runs (70 atoms): 13 to 229 s each on one shared H100.", "turning groups about their bonds, with no energies: 2 s on 4 vCPUs (Intel Xeon).", "r²SCAN+rVV10 search for saddles and their ends in our DFT code, with the learned potential PET-MAD choosing the steps (70 atoms): 19,695 s on 32 vCPUs (Intel Xeon).", "rev-vdW-DF2 single point in our DFT code, with a search for lower electronic states (70 atoms): 165 s on 32 vCPUs (AMD EPYC).", "RPBE single point in our DFT code, with a search for lower electronic states (70 atoms): 203 s on 32 vCPUs (AMD EPYC).", "rev-vdW-DF2 single points on 2 structures in our DFT code, with a search for lower electronic states (70 atoms): 856 s on 32 vCPUs (AMD EPYC 9755).", "RPBE single points on 2 structures in our DFT code, with a search for lower electronic states (70 atoms): 410 s on 32 vCPUs (Intel Xeon).", "r²SCAN+rVV10 force constants by finite differences in our DFT code, 3 runs (70 atoms): 1,614 to 3,588 s each on 32 vCPUs (AMD EPYC, AMD EPYC 9755)."]}